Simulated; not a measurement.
{"formula": "AgInSn3", "space_group": "C2/m", "property": "orbital make-up of the electronic states", "method": {"name": "r²SCAN, with Löwdin's projections of the states", "program": "our DFT code", "known_error": "In our tests on 61 crystals, our DFT code and VASP agreed within 0.05 eV on a centre and 1 point on a share nine times in ten, but another choice of orbitals often changes a share by 10 to 60% of itself, and typically moves a centre by 0.1 eV, or by 0.3 for an early metal's d and 0.7 for a metal's p."}, "notes": ["Our DFT code projects the states on free atoms' orbitals, made orthogonal by Löwdin's method, and our own script averages over energy, so counts and shares are approximate.", "A shell's centre is the mean energy of the middle 80% of its filled states, over all its element's atoms, and its marks are the means around their 10% and 90% points. Its count includes its share of the bonds, so a formally empty shell has one too.", "Energies are from the Fermi level, and states are counted down to −12 eV, or −17 for In 5s, In 5p, Sn 5s and Sn 5p. A shell may have gaps between its marks, so its centre is a mean and needn't be a level. Weight in a distant band can pull a mark far out, and the centre too.", "Densities of states are of both spins, and are converged to about 5%, except beside narrow peaks and in dips. Those at the Fermi level are averaged over about 0.1 eV, so beside a steep edge they take in its tail.", "The rest of the states lies in shells that aren't named, such as most elements' outer s, or in no orbital, as between the atoms. Most metals' empty p shells aren't projected on, so their neighbours' counts and shares take in part of that weight.", "These states are calculated without spin–orbit coupling, which would split In 5p and Sn 5p.", "The remaining notes are on the crystal's structure and ground state.", "r²SCAN puts grey tin, the reference for Sn, about 0.1 eV per atom too far below white tin, the metal (against the real difference in Mehl et al., arXiv:2010.07168). So a metal's formation energy can be about 0.1 eV too high for each Sn atom, as our fit to measured intermetallics also finds, with a wide scatter. That changes its energy above the hull only where elemental Sn is a competing phase."], "values": {"filled_shells": {"Ag 4d": {"electrons_per_atom": 9.8, "centre_eV": -5.22, "lower_mark_eV": -6.1, "upper_mark_eV": -4.3}, "In 5s": {"electrons_per_atom": 1.4, "centre_eV": -4.79, "lower_mark_eV": -8.3, "upper_mark_eV": -1.1}, "In 5p": {"electrons_per_atom": 1.8, "centre_eV": -3.67, "lower_mark_eV": -8.8, "upper_mark_eV": -0.5}, "Sn 5s": {"electrons_per_atom": 1.6, "centre_eV": -6.71, "lower_mark_eV": -9.9, "upper_mark_eV": -1.8}, "Sn 5p": {"electrons_per_atom": 2.4, "centre_eV": -3.22, "lower_mark_eV": -7.9, "upper_mark_eV": -0.6}}, "states_at_the_fermi_level_per_eV_per_atom": 0.42, "mean_states_per_eV_per_atom_in_ranges_from_the_fermi_level": {"−1.5 to 0 eV": 0.44, "−0.3 to 0 eV": 0.47, "0 to 0.3 eV": 0.41, "0 to 1.5 eV": 0.45}, "shares_at_the_fermi_level_percent": {"Sn 5p": 56, "In 5p": 16, "Sn 5s": 13, "In 5s": 6, "Ag 4d": 3, "the rest": 7}, "states_at_the_fermi_level_per_eV_per_atom_of_its_element": {"Ag 4d": 0.055, "In 5s": 0.13, "In 5p": 0.34, "Sn 5s": 0.089, "Sn 5p": 0.39}}, "structure": {"cell": {"a": 10.279, "b": 8.694, "c": 6.406, "beta": 113.56}, "sites": [["Ag", "4i", 0.2497, 0, 0.0044], ["In", "4i", 0.0642, 0, 0.2617], ["Sn", "4i", 0.4341, 0, 0.7384], ["Sn", "8j", 0.1638, 0.2488, 0.6571]], "relaxed_in": "r²SCAN", "starting_structure": "a calculated one from the Alexandria database"}, "ground_state": {"method": "r²SCAN", "program": "our DFT code", "energy_above_hull_meV_per_atom": 169, "magnetic_order": "none"}, "notes_on_the_results": {"notes": ["Within 1.5 eV of the Fermi level the density of states, per eV and atom and averaged over about 0.1 eV, is highest (0.52) at +1.35 eV. Within 1.5 eV of the Fermi level it is lowest (0.38) at −0.60 eV."]}, "run_times": {"this_property": ["Our DFT code, r²SCAN single point with density of states (10 atoms, 6×6×6 k-mesh, 11×11×11 k-mesh for the density of states): 42 s on 16 vCPUs (AMD EPYC)."]}}